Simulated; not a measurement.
{"formula": "BaCa4Te5", "space_group": "C2/m", "property": "refractive index and optical absorption", "method": {"name": "r²SCAN+rVV10 by independent particles, moved to HSE06's gap, without excitons, local fields, phonons or spin–orbit coupling", "program": "dft", "known_error": "In our tests on 54 crystals with direct gaps over 1.2 eV, it missed the refractive index measured below the gap by 3% on average, while Abbe numbers were about a quarter too high, and absorption near the edge was often only half the measured."}, "notes": ["If p, d or f levels of Te form a band edge, spin–orbit coupling mixes them, which can brighten a weak or forbidden transition, though not one that parity forbids.", "The onsets share the error of HSE06's gap. In our tests on 150 semiconductors to which it gave 1 to 4 eV, HSE06 missed the measured gap by 0.3 eV on average, and was up to about 1 eV too narrow in ionic ones.", "Coordinates of k are in the reciprocal axes of the conventional cell.", "The remaining notes are on the crystal's structure and ground state.", "The gap in r²SCAN+rVV10 is typically 20 to 30% too narrow, by our tests.", "With spin–orbit coupling a gap in r²SCAN+rVV10 is usually too narrow, so it needn't be nearer the real one than the gap without."], "caution": "Some of these results are doubtful; see the notes after them.", "structure": {"cell": {"a": 15.209, "b": 4.579, "c": 11.258, "beta": 119.51}, "sites": [["Ba", "2a", 0, 0, 0], ["Ca", "4i", 0.2017, 0, 0.7928], ["Ca", "4i", 0.4038, 0, 0.6006], ["Te", "2c", 0, 0, 0.5], ["Te", "4i", 0.2057, 0, 0.3143], ["Te", "4i", 0.3903, 0, 0.1091]], "relaxed_in": "r²SCAN+rVV10", "starting_structure": "a calculated one from the Alexandria database"}, "values": {"refractive_index_at_long_wavelengths": 2.42, "electronic_permittivity": 5.85, "refractive_index_at_589_nm": 2.61, "refractive_index_at_589_nm_by_polarisation": {"along b": 2.61, "at 54° from a": 2.61, "at 24° from c": 2.62}, "birefringence_at_long_wavelengths": 0.006, "birefringence_at_589_nm": 0.01, "abbe_number": null, "onset_of_direct_absorption_at_1_per_μm_eV": 3.06, "onset_above_band_gap_eV": 0.84, "onset_of_direct_absorption_at_10_per_μm_eV": 3.27, "direct_absorption_at_589_nm_per_μm": 0, "efficiency_of_an_ideal_solar_cell_0.5_μm_thick_by_direct_absorption_percent": 3.1}, "ground_state": {"method": "r²SCAN+rVV10", "program": "dft", "energy_above_hull_meV_per_atom": 26, "magnetic_order": "none"}, "notes_on_the_results": {"notes": ["Every transition is moved up by 0.41 eV, which makes the least direct gap 2.78 eV, as in HSE06. The band gap in HSE06 is 2.22 eV, and without phonons nothing is absorbed between the two.", "The transition across r²SCAN+rVV10's least direct gap, at a point near k = (0.62, 0, −0.19), is forbidden or nearly so: its Kane energy 2|p|²/m is under 0.01 eV. The first transition at that point whose mean Kane energy is 1 eV or more lies 0.51 eV higher.", "The polarisations' onsets lie close together: their spread, from where one reaches 1 per μm to where all do, is 0.05 eV.", "Up to 10 eV, the mean ε₂, smoothed by 0.1 eV, has a peak of 9.6 at 5.7 eV.", "The mean index rises by 0.1777 from 656 to 486 nm, for an Abbe number of 9.1, which doesn't count, since with phonons the crystal would absorb some of that light across its indirect gap.", "Sunlight (AM1.5G) offers 10.2 mA/cm² above the band gap of 2.22 eV, of which a film 500 nm thick on a mirror, with no reflection at its front, absorbs 1.8 by direct transitions. With only the radiative loss of a perfect absorber with that gap, a film's efficiency would be 3.1%. With so indirect a gap a real film also absorbs with a phonon's help, as silicon does, and could be far more efficient.", "Spin–orbit coupling, which is left out, narrows the least direct gap by 0.26 eV, and may move the onsets by as much. A solar cell's efficiency could be far from this one."]}, "run_times": {"this_property": ["HSE06 single point with band energies (10 atoms, 30 k-points, bands at 6 k-points): 28 s on 16 vCPUs (AMD EPYC).", "r²SCAN+rVV10 single point with independent-particle optics, 2 runs (10 atoms, 54 k-points): 38 s (1 k-point for the optics, 46 empty bands) and 15 min (84 empty bands, k·p interpolation between the k-points) on 4 vCPUs (AMD EPYC).", "Together these used 71 vCPU-minutes."]}}